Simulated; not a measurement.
{"formula": "ZrRh2Si2", "space_group": "I4/mmm", "property": "Bader charges", "method": {"name": "r²SCAN, with Bader's analysis of the density", "program": "our DFT code", "known_error": "In our tests on over 100 crystals, our DFT code's and VASP's mean charges of an element differed by 0.01 e in the median, and by about 0.3 e at most, in perchlorates, where our DFT code's match a calculation with all the electrons."}, "notes": ["A Bader charge is not an oxidation state: in a salt it's usually smaller, and in an alloy it also counts how the atoms share the space.", "Our own script averages the atoms' charges, and gives any maximum of the density on a bond between two like atoms of a non-metal or metalloid to those atoms.", "Electrons between the atoms, as in an electride, count as an atom's unless the density has a maximum there."], "structure": {"cell": {"a": 3.921, "c": 9.9}, "sites": [["Zr", "2a", 0, 0, 0], ["Rh", "4d", 0, 0.5, 0.25], ["Si", "4e", 0, 0, 0.383]], "relaxed_in": "r²SCAN", "starting_structure": "a calculated one, made by putting other elements into a structure from the Materials Project or the Crystallography Open Database and relaxing it with the learned potential PET-OMat"}, "values": {"mean_charges_e": {"Zr": 1.73, "Rh": -1.12, "Si": 0.26}, "mean_basin_volumes_Å3": {"Zr": 14.3, "Rh": 17.8, "Si": 13.1}}, "ground_state": {"method": "r²SCAN", "program": "our DFT code", "energy_above_hull_meV_per_atom": 0, "magnetic_order": "none"}, "run_times": {"this_property": ["Our DFT code, r²SCAN single point with Bader charges (5 atoms, 1,125 k-points): 12 s on 4 vCPUs (AMD EPYC)."]}}